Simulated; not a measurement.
{"title": "The residual resistivity of CuAl2 (θ phase) with S on sites of Al, 6.2 for each 100 of all its sites, which is 9% of its Al sites", "composition, at.%": {"Cu": 33.3, "Al": 60.5, "S": 6.2}, "the perfect crystal": "CuAl2 (θ phase), I4/mcm (140)", "series": ["The residual resistivity of CuAl2 (θ phase) with S on sites of Al", "The residual resistivity of CuAl2 (θ phase) with defects, about 6 for each 100 of all the crystal's sites", "The residual resistivity of aluminides with S on sites of Al, about 6 for each 100 of all the crystal's sites"], "method": "The Kubo–Greenwood formula, summed by our own script on the levels and velocities of plane-wave PAW DFT in VASP 6.6.1, in r²SCAN, PBEsol and LDA, all on structures that PBEsol relaxed at 400 eV on 2×2×2 k-points. Each method has one self-consistent run on each cell, on 8 other inequivalent k-points, at 400 eV, with a Gaussian smearing of 0.1 eV and the PBE PAW datasets Al, S and Cu. The runs have no spin, and no moments were tried. A periodic cell conducts perfectly by itself, so each one's conductivity, as a mean over directions, was summed with an added scattering rate η of 0.1 to 0.5 eV (a Lorentzian's half width), and fitted to 1/(ρ + aη) + cη. The result is the cells' mean ρ, and the extrapolation is our own. The atoms are at rest, so it leaves out phonons, as well as grain boundaries, surfaces, spin–orbit coupling and localisation beyond the cell.", "structures found by": "Three supercells of different shapes each had 70 Cu and 140 Al sites. In each, 13 random Al atoms were replaced by S. Each cell was shaken and relaxed on the learned potential PET-MAD, and PBEsol then relaxed its atoms and its cell. The disorder is frozen in, and wasn't annealed. We didn't calculate whether the crystal would hold so much, or would hold it in this form, so a real film may instead have other defects, clusters or a second phase.", "our tests": "We compared about 680 of our results with about 3 defects for each 100 sites, in PBEsol, with the dilute limit by another method and program, which they needn't match exactly. In hosts with ample carriers, about 530 defects with no spin gave a median of 0.99 times that limit, with four fifths between 0.78 and 1.22 times, and all between 0.3 and 2.5. Another 70 weak scatterers, whose limit is under 5 µΩ·cm, gave 0.8 to 2.3 times, and 34 that were run with spin 0.2 to 1.9. In semimetals and other hosts with few carriers, 46 gave 0.1 to 3.3 times. That leaves out the cases that we call unresolved and ten whose guests lay in another place, and no larger amount was compared. The functionals share these errors, so their spread is no bound on them.", "lab check": "This method narrowly passed its lab check on crystals. r²SCAN (or PBEsol, for three with moments) was off by a factor of 1.32 on average, where our limit for passing is 1.35, against the measured residual resistivities of 21 crystals with 2 to 26% of vacancies or solutes. It gave 0.6 to 1.3 times the measured value, but 3.5 times for one nitride whose perfect crystal is unstable. It put in the right order all ten pairs that differ only in amount, and whose measured values differ by over 20%. None had interstitials or exchanged atoms, and none was of NiAl, TiN, Ru, Mo, Rh or Ir.", "doubts": ["Some of these results are doubtful; see the notes after them."], "results": {"r²SCAN": {"the residual resistivity, in µΩ·cm": 59.5, "the same from each cell alone, µΩ·cm": [61.8, 57.6, 59.2], "the same from η of 0.2 to 0.6 eV, µΩ·cm": 60.8, "the same for the perfect crystal, which should give zero, µΩ·cm": 0.8, "states at the Fermi level, per eV and atom": 0.28, "the perfect crystal's states there": 0.29}, "PBEsol": {"the residual resistivity, in µΩ·cm": 54.9, "the same from each cell alone, µΩ·cm": [58.0, 51.9, 54.9], "the same from η of 0.2 to 0.6 eV, µΩ·cm": 56.0, "the same for the perfect crystal, which should give zero, µΩ·cm": 0.7, "states at the Fermi level, per eV and atom": 0.3, "the perfect crystal's states there": 0.31}, "LDA": {"the residual resistivity, in µΩ·cm": 54.0, "the same from each cell alone, µΩ·cm": [57.4, 50.7, 54.1], "the same from η of 0.2 to 0.6 eV, µΩ·cm": 55.2, "the same for the perfect crystal, which should give zero, µΩ·cm": 0.7, "states at the Fermi level, per eV and atom": 0.3, "the perfect crystal's states there": 0.31}}, "the methods' range, as % of their mean": 10, "the resistivity over the number of defects for each 100 of all the sites, µΩ·cm": {"r²SCAN": 9.6, "PBEsol": 8.9, "LDA": 8.7}, "each element's rough share of the states at the Fermi level within the atoms' spheres, in r²SCAN, %": {"Cu": 53, "Al": 40, "S": 7}, "the relaxed cells, in PBEsol": {"density, g/cm³": 4.47, "the perfect crystal's density, g/cm³": 4.49, "swelling over the perfect crystal with as many sites, % by volume (unsure by 0.5 points or more)": 1.3, "the largest principal strain of any cell against the perfect crystal, at equal volumes, % (unsure by up to 2 points)": 0.9, "rms move of the atoms from their sites, Å": 0.27, "shortest and typical distance from an atom of the first element to the nearest of the second, Å": {"S–S": [3.22, 3.71], "S–Cu": [2.3, 2.43], "S–Al": [2.32, 2.4], "Cu–Cu": [2.38, 2.43], "Cu–Al": [2.41, 2.51], "Al–Al": [2.61, 2.71]}}, "the first cell": {"vectors, Å": [[-12.024, -5.997, 4.892], [-5.991, 11.962, -4.88], [-3.008, -8.987, -12.224]], "atoms, Å": [["Al", -17.02, -2.04, -9.75], ["Al", -15.98, -5.01, -9.83], ["Al", -17.09, -3.94, -7.3], ["Al", -14.08, 0.89, -12.29], ["Al", -13.08, -1.94, -12.31], ["Al", -14.11, -0.95, -9.78], ["Al", -4.97, -8.02, -9.74], ["Al", -9.96, -0.98, -12.21], ["Al", -10.96, 1.95, -12.26], ["Al", -14.21, -5.22, -7.5], ["Al", -12.99, -9.93, -4.89], ["Al", -12.94, -8.1, -7.3], ["Al", -14.1, -6.98, -4.88], ["Al", -11.03, -2.0, -9.76], ["Al", -10.0, -6.97, -7.35], ["Al", -9.98, -5.01, -9.57], ["Al", -11.16, -3.96, -7.37], ["Al", -8.04, 0.93, -12.22], ["Al", -6.99, -3.96, -9.76], ["Al", -6.98, -2.07, -12.16], ["Al", -8.04, -0.97, -9.8], ["Al", -8.09, -5.04, -7.37], ["Al", -13.11, 1.88, -9.92], ["Al", -6.88, -8.1, -7.26], ["Al", -8.09, -6.88, -5.03], ["Al", -5.09, -2.04, -9.74], ["Al", -3.9, -6.89, -7.38], ["Al", -3.97, -5.04, -9.78], ["Al", -5.11, -3.86, -7.36], ["Al", -11.09, -8.01, -4.95], ["Al", -16.03, -1.03, -7.33], ["Al", -16.0, 0.92, -9.78], ["Al", -17.11, 2.04, -7.34], ["Al", -14.09, 0.86, -7.28], ["Al", -13.03, -2.04, -7.39], ["Al", -14.13, -0.97, -4.98], ["Al", -10.95, 4.09, -9.89], ["Al", -10.03, -0.98, -7.31], ["Al", -9.98, 0.96, -9.78], ["Al", -2.03, -4.97, -7.34], ["Al", -6.97, 2.05, -9.79], ["Al", -18.97, -2.01, -7.3], ["Al", -8.04, 5.05, -9.81], ["Al", -11.27, -2.22, -4.94], ["Al", -10.25, -7.15, -2.48], ["Al", -10.0, -5.08, -4.98], ["Al", -11.05, -3.98, -2.38], ["Al", -8.07, 0.99, -7.35], ["Al", -7.04, -3.88, -4.98], ["Al", -7.1, -1.92, -7.21], ["Al", -17.04, -2.03, -4.9], ["Al", -3.95, -0.9, -7.35], ["Al", -16.03, -5.07, -4.85], ["Al", -5.05, 2.09, -7.44], ["Al", -5.05, -2.01, -4.95], ["Al", -9.95, 5.05, -7.38], ["Al", -3.94, -4.98, -5.0], ["Al", -4.96, -4.01, -2.49], ["Al", -14.03, -4.96, -2.25], ["Al", -18.95, 2.06, -4.89], ["Al", -13.04, -8.0, -2.48], ["Al", -14.0, -6.98, 0.0], ["Al", -17.02, 3.92, -4.87], ["Al", -15.87, -0.82, -2.45], ["Al", -16.03, 0.93, -4.95], ["Al", -17.09, 2.04, -2.43], ["Al", -7.98, -4.85, -2.54], ["Al", -12.77, 2.13, -4.99], ["Al", -14.07, 5.0, -4.72], ["Al", -13.03, -2.1, -2.34], ["Al", -14.16, -0.92, 0.06], ["Al", -10.27, -1.2, -2.42], ["Al", -9.92, 0.83, -5.02], ["Al", -10.95, 2.0, -2.59], ["Al", -8.02, 6.91, -7.41], ["Al", -7.02, 3.96, -7.36], ["Al", -8.05, 5.0, -4.85], ["Al", -11.03, -2.02, 0.05], ["Al", -15.94, 4.98, -2.47], ["Al", -9.93, -5.11, 0.02], ["Al", -10.92, -4.07, 2.58], ["Al", -7.9, 0.97, -2.05], ["Al", -7.12, -4.13, 0.1], ["Al", -8.11, -0.87, 0.16], ["Al", -5.16, 3.8, -4.88], ["Al", -3.92, -0.98, -2.51], ["Al", -3.87, 0.94, -4.94], ["Al", -5.0, 1.95, -2.35], ["Al", -2.09, 0.88, -2.32], ["Al", -7.04, 7.82, -4.99], ["Al", -0.97, -2.02, -2.45], ["Al", -2.05, -0.92, -0.1], ["Al", -14.05, 6.89, -2.34], ["Al", -12.97, 2.01, 0.09], ["Al", -12.9, 3.9, -2.43], ["Al", -16.98, -4.04, -12.25], ["Al", -4.86, -1.96, 0.15], ["Al", -9.96, 4.93, -2.56], ["Al", -9.9, 6.95, -4.88], ["Al", -11.04, 8.04, -2.5], ["Al", -11.08, 3.85, -0.14], ["Al", -13.04, -10.0, -9.78], ["Al", -10.05, 0.98, -0.07], ["Al", -14.01, -6.97, -9.86], ["Al", -8.07, 6.85, -2.41], ["Al", -6.88, 3.88, -2.42], ["Al", -11.02, -3.98, -12.43], ["Al", -16.88, 4.0, -0.06], ["Al", -3.96, 4.99, -2.46], ["Al", -16.05, 0.96, 0.08], ["Al", -7.98, -1.03, -14.59], ["Al", -11.13, -8.16, -9.63], ["Al", -15.97, -1.0, -12.21], ["Al", -9.97, -11.02, -9.76], ["Al", -11.02, -9.99, -7.3], ["Al", -7.98, -4.99, -12.24], ["Al", -6.88, -9.92, -9.66], ["Al", -3.91, 0.91, 0.06], ["Al", -7.9, -7.08, -9.63], ["Al", -17.09, -8.06, -9.77], ["Al", -3.98, -6.98, -12.19], ["Al", -13.14, -1.89, 2.58], ["Al", -5.09, -3.99, -12.12], ["Al", -14.1, -11.06, -7.32], ["Al", -18.89, -3.94, -9.73], ["Al", -18.9, -2.14, -12.12], ["Al", -20.05, -0.97, -9.76], ["S", -15.94, -6.99, -7.58], ["S", -12.56, -3.71, -10.65], ["S", -9.6, 0.55, -15.53], ["S", -13.01, -3.89, -4.76], ["S", -11.49, 2.38, -8.28], ["S", -8.44, -0.63, -3.8], ["S", -13.83, 4.66, -7.35], ["S", -14.06, 0.82, -2.55], ["S", -12.67, -3.63, 0.95], ["S", -11.16, 3.88, -5.38], ["S", -6.74, 1.94, -4.74], ["S", -6.56, -2.46, -1.53], ["S", -9.62, -6.55, -11.34], ["Cu", -18.0, -6.01, -8.51], ["Cu", -6.04, 0.01, -10.97], ["Cu", -14.97, -3.02, -11.0], ["Cu", -15.04, -3.04, -8.54], ["Cu", -12.0, -0.06, -13.44], ["Cu", -12.01, -0.05, -11.02], ["Cu", -15.04, -9.02, -6.12], ["Cu", -15.06, -8.98, -3.7], ["Cu", -12.05, -6.06, -8.56], ["Cu", -12.12, -6.0, -6.15], ["Cu", -9.05, -3.03, -10.99], ["Cu", -9.03, -2.97, -8.56], ["Cu", -9.01, -8.97, -6.1], ["Cu", -15.06, 2.91, -8.57], ["Cu", -5.98, -5.99, -8.53], ["Cu", -6.04, -5.93, -6.14], ["Cu", -18.03, 0.01, -8.56], ["Cu", -18.04, 0.0, -6.11], ["Cu", -15.0, -3.13, -6.13], ["Cu", -15.01, -2.96, -3.67], ["Cu", -12.04, -0.04, -8.55], ["Cu", -12.04, -0.1, -6.08], ["Cu", -8.99, 2.99, -11.0], ["Cu", -9.01, 3.01, -8.56], ["Cu", -12.07, -5.93, -3.7], ["Cu", -11.98, -6.0, -1.23], ["Cu", -9.14, -3.06, -6.17], ["Cu", -9.14, -3.01, -3.75], ["Cu", -6.05, 0.01, -8.54], ["Cu", -5.95, 0.1, -6.12], ["Cu", -5.96, -5.89, -3.73], ["Cu", -11.97, 5.99, -6.11], ["Cu", -3.02, -2.93, -6.15], ["Cu", -3.01, -2.99, -3.7], ["Cu", -5.96, 5.99, -8.55], ["Cu", -5.96, 5.89, -6.11], ["Cu", -14.97, 2.89, -6.09], ["Cu", -14.94, 2.9, -3.66], ["Cu", -15.14, -2.9, -1.23], ["Cu", -3.04, 2.96, -3.66], ["Cu", -12.08, -0.03, -3.69], ["Cu", -12.08, -0.01, -1.22], ["Cu", -9.08, 2.99, -6.11], ["Cu", -8.77, 2.79, -3.72], ["Cu", -12.0, -5.99, 1.23], ["Cu", -11.97, -6.02, 3.69], ["Cu", -9.07, -3.03, -1.19], ["Cu", -9.01, -3.02, 1.27], ["Cu", -5.94, 0.0, -3.67], ["Cu", -5.91, -0.12, -1.19], ["Cu", -8.98, 8.96, -6.11], ["Cu", -8.92, 8.95, -3.63], ["Cu", -14.97, 2.89, -1.23], ["Cu", -18.01, -6.02, -10.98], ["Cu", -11.97, 5.98, -3.67], ["Cu", -11.98, 5.95, -1.25], ["Cu", -12.03, -0.03, 1.23], ["Cu", -15.0, -8.98, -8.54], ["Cu", -9.04, 2.99, -1.32], ["Cu", -11.96, -6.09, -11.06], ["Cu", -6.0, 5.92, -3.65], ["Cu", -8.98, -3.01, -13.42], ["Cu", -12.01, -11.98, -8.52], ["Cu", -12.05, -12.0, -6.11], ["Cu", -9.0, -8.99, -10.96], ["Cu", -8.98, -9.01, -8.52], ["Cu", -3.01, 2.95, -1.17], ["Cu", -6.03, -6.02, -10.95], ["Cu", -8.96, 2.95, -15.85], ["Cu", -8.92, 3.0, -13.42]]}, "notes_on_the_results": {"doubts": ["In the relaxation up to 11 of a cell's atoms on sites moved by over 0.6 Å, so many of its defects may have changed their form, and the name says only how they began."]}, "run_times": ["relaxations with the learned potential PET-MAD, and not DFT, 4 runs (210 atoms): 43 to 94 s each on 4 vCPUs (AMD EPYC, Intel Xeon).", "PBEsol relaxation, in VASP, 7 runs (210 atoms): 405 to 7,305 s each on 32 vCPUs (AMD EPYC, Intel Xeon).", "r²SCAN single point with optical matrix elements, in VASP, 6 runs (210 atoms): 1,344 to 3,274 s each on 32 vCPUs (AMD EPYC, Intel Xeon).", "PBEsol single point with optical matrix elements, in VASP, 6 runs (210 atoms): 1,225 to 2,471 s each on 32 vCPUs (AMD EPYC, Intel Xeon).", "LDA single point with optical matrix elements, in VASP, 6 runs (210 atoms): 1,351 to 1,942 s each on 32 vCPUs (AMD EPYC, Intel Xeon)."]}